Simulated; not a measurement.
{"formula": "CaZnCoF6", "space_group": "P-31c", "property": "Bader charges", "method": {"name": "r²SCAN+U (U = 2.3 eV on Co), with Bader's analysis of the density", "program": "our DFT code", "known_error": "In our tests on over 100 crystals, our DFT code's and VASP's mean charges of an element differed by 0.01 e in the median, and by about 0.3 e at most, in perchlorates, where our DFT code's match a calculation with all the electrons."}, "notes": ["A Bader charge is not an oxidation state: in a salt it's usually smaller, and in an alloy it also counts how the atoms share the space.", "Our own script averages the atoms' charges, and gives any maximum of the density on a bond between two like atoms of a non-metal or metalloid to those atoms.", "The remaining notes are on the crystal's structure and ground state.", "In our tests on five chlorides and bromides, the gap in r²SCAN with a U was up to 1.5 eV too narrow. We have tested no fluoride, whose gap may be several eV too narrow.", "r²SCAN+U can choose the wrong magnetic order, or give one to a crystal that really has none."], "caution": "The crystal's structure or ground state is in some doubt; see the notes after the results.", "values": {"mean_charges_e": {"Ca": 1.71, "Zn": 1.51, "Co": 1.54, "F": -0.79}, "mean_basin_volumes_Å3": {"Ca": 12.0, "Zn": 8.5, "Co": 9.1, "F": 14.6}}, "structure": {"cell": {"a": 5.285, "c": 9.688}, "sites": [["Ca", "2b", 0, 0, 0], ["Zn", "2c", "1/3", "2/3", 0.25], ["Co", "2d", "2/3", "1/3", 0.25], ["F", "12i", -0.0019, 0.3484, 0.6376]], "relaxed_in": "r²SCAN+U (U = 2.3 eV on Co)", "starting_structure": "a calculated one from the Alexandria database"}, "ground_state": {"method": "r²SCAN+U", "program": "our DFT code", "energy_above_hull_meV_per_atom": 22, "magnetic_order": "ferromagnetic", "kind_of_order_is_decided_in_this_method": false}, "notes_on_the_results": {"notes": ["The remaining notes are on the crystal's structure and ground state.", "The magnetic order is undecided, since the lowest states are too close to rank with confidence."]}, "run_times": {"this_property": ["Our DFT code, r²SCAN+U single point with Bader charges (18 atoms, 196 k-points, spin-polarised): 23 s on 16 vCPUs (AMD EPYC)."]}}